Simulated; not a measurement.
{"step": "Ni(iPr-amd)2* → Ni(CH3CH(CH3)NC(CH2)NCH(CH3)CH3)(iPr-amd)* + H*", "covered_by": "H*, 4 in the cell, or 2.6 a nm²", "abbreviations": {"iPr-amd": "N,N'-diisopropylacetamidinate, C8H17N2"}, "face": "NiSi(111)", "about": "Part of a network of reactions for the thermal atomic layer deposition of NiSi on itself. The slab was cut from the crystal at rev-vdW-DF2's lattice (a = 5.156, b = 3.364, c = 5.600 Å), and is 8.2 Å thick, with its lowest 57% of atoms held and Ni and Si outermost. In rev-vdW-DF2 it had the lowest surface energy, by only 1 to 3%, of 39 endings of 9 low-index faces that aren't polar, each in its smallest cell, at chemical potentials midway between those of the film's equilibria with its two neighbouring solids. In rev-vdW-DF2's tests of this slab with Cl, CO and an adatom, a finer k-mesh than the energies' moved an energy of adsorption by up to 0.01 eV (0.8%), a wider cell (where the site was the same) by 0.009 eV (0.7%), and more held layers by 0.03 eV (2.3%), where the percentages are of those energies' mean size.", "method": "Plane-wave PAW DFT in our DFT code. rev-vdW-DF2 made the structures and vibrations, from starts that learned potentials proposed, and r²SCAN+rVV10, optB88-vdW and RPBE are single points on those structures. optB88-vdW is close kin to rev-vdW-DF2, so their agreement shows little. RPBE has no dispersion, so it binds large fragments too weakly, to the slab and to each other. A star marks what is adsorbed. Energies are electronic, with no zero-point energy unless they say so. PET-MAD ran with D3 dispersion. The slab is Ni56Si64, with its lowest 68 atoms held, in a cell of 1.54 nm² by 27.5 Å, with a dipole correction. Its k-mesh is 2×2 shifted for structures and 3×3 shifted for energies, which are extrapolated from a Gaussian smearing of 0.2 eV. Each energy had a search for lower electronic states. rev-vdW-DF2's also tested for a magnet, and the other methods have spin only where it found one. In a bond or a structure the slab's atoms are marked (s) and the layer's (l), and z is from the slab's highest atom under the layer alone. Atoms count as bonded within 1.22 times the sum of their covalent radii plus 0.1 Å, and hollows of different stacking aren't told apart. Wavenumbers are with the slab held still, so by the reduced mass the stretch of a bond to one of its atoms is too low, by up to about half where that atom is much the lighter. The layer is held still too, so the stretch of a heavy atom's bond to one of its light atoms can be several times too low. The layer's copies are spectators, and whatever the equation names is added to them. Every structure has that same count, which stay whole on the slab but are arranged anew, and its energy is taken against the layer alone, as its own search arranged it, which needn't be the lowest way. What is added can squeeze the spectators into the rest of a small cell, which can cost more than on a wide face at this coverage. Only a metal atom that is added, bare or in a complex, may bond to spectators, and not if one of its ligands is their like. Any other bond to one counts as another species, and so as another step. Whether such a layer would form, or last at a process's temperature, isn't tested here. Each reactant and product is at its lowest found, in a cell of its own with the whole layer. But Ni(iPr-amd)2* was sought by landing the free molecule, so a lower form may lie behind a barrier. A path may pass through such a form, and the values still count from the given one.", "the_layer_alone_in_rev-vdW-DF2": {"copies_by_their_bonds": {"H to 1 Si": 4}}, "search": "The learned potential PET-MAD began 18 scans and 40 guesses with the bonds half made, tried tops in 112 further arrangements of the spectators, and refined the lowest. A further search put DFT's top on the clean face among the spectators. Another search began from a low pose of Ni(iPr-amd)2* that DFT had relaxed, and DFT also tried pulling that apart. DFT tried only the lowest few paths, and a lower one may exist. Moves between sites, of the spectators too, are taken to be faster than the step.", "known_errors": ["Against 15 barriers of small molecules on Ru, Rh, Ir and NiAl, derived from measurements (three are those of functionals that match molecular beams, one of them RPBE), the mean absolute error was 0.41 eV (46% of the mean size) in rev-vdW-DF2, 0.50 (55%) in r²SCAN+rVV10, 0.35 (39%) in optB88-vdW and 0.16 (18%) in RPBE. On average rev-vdW-DF2 put the 7 from the gas 0.56 eV (77%) too low, the 5 splittings on the surface 0.29 eV (31%) too low and the 3 recombinations 0.28 eV (22%) too high. In rev-vdW-DF2, 29 differences between them of over 0.2 eV (0.87 on average) were 58% off, and 86% had the right sign. So rev-vdW-DF2 missed our pass mark (0.2 eV and 25%, with differences under 50% off and 85% right in sign). RPBE met it. Trends between faces are barely tested. No measured case had a halogen, a precursor or a large ligand, or was on Mo or a silicide.", "In all 26 whole reactions that were checked against tabulated enthalpies (of metal halides, carbonyls and RuO₄), all four methods put the way from the gaseous precursor to the film too far uphill, by a mean 1.6 to 1.9 eV a molecule (47% to 57% of the mean size). Their spread doesn't show this error, and how it's shared among the steps is unknown.", "That check is of clean faces. Among spectators only two values were checked, water's binding among O on Ru and CO's barrier to burning among O on Rh (with 0.44 of a layer, against the measured 0.5), and the mean absolute error was 0.18 eV (20% of the mean size) in rev-vdW-DF2, 0.33 (37%) in r²SCAN+rVV10, 0.18 (21%) in optB88-vdW and 0.27 (30%) in RPBE. These are too few for a pass.", "A lower arrangement may exist. A fragment that is no step's reactant has seldom had such a start.", "Of 161 random states and tops on covered faces, a search twice as long from another seed found one lower by over 0.1 eV for 29 (18%), by 1.12 eV at most, and only a higher one for 25. It found one for 1 of the 2 that had none.", "In 14 random cases with no spin in the narrower cells, VASP's r²SCAN+rVV10 gave the saddles' heights over their two ends within 0.008 eV of this program's on average (1.0% of their mean size), and 0.04 eV at worst."], "outcome": "The top is a saddle that was converged on DFT's forces, with a negative curvature along its mode. DFT relaxations from its two sides gave the structures before and after it. Those could stop at 0.05 eV/Å, so either may be a shelf and no true minimum.", "top_above_the_reactants_eV": {"covered": {"rev-vdW-DF2": 1.66, "r²SCAN+rVV10": 1.75, "optB88-vdW": 1.73, "RPBE": 1.77, "range": "0.11 eV, 6% of their mean size (0.09 eV without RPBE)"}, "clean": {"rev-vdW-DF2": 1.15, "r²SCAN+rVV10": 1.2, "optB88-vdW": 1.21, "RPBE": 1.39}}, "top_above_the_free_molecule_eV": {"covered": {"rev-vdW-DF2": -1.85, "r²SCAN+rVV10": -2.04, "optB88-vdW": -2.05, "RPBE": 1.76, "range": "3.81 eV, 198% of their mean size (0.20 eV without RPBE)", "signs": "differ, but only by RPBE's"}, "clean": {"rev-vdW-DF2": -2.42, "r²SCAN+rVV10": -2.68, "optB88-vdW": -2.59, "RPBE": 1.29}}, "rise_of_the_top_from_the_clean_face_eV": {"rev-vdW-DF2": 0.56, "r²SCAN+rVV10": 0.64, "optB88-vdW": 0.54, "RPBE": 0.47, "range": "0.17 eV, 31% of their mean size (0.10 eV without RPBE)", "signs": "agree"}, "entrance": "PET-MAD pressed the molecule through the layer onto the slab and lifted it off in several ways, and DFT relaxed only the highest point of the lowest one or two, with the height of its centre held and springs that keep its bonds from stretching far, which can raise it. A point whose layer then moved by over 0.8 Å is passed over, so the easiest way in may be lower. It lay 3.0 Å from the slab, and at -1.01 eV against the free molecule in rev-vdW-DF2. So no clear barrier over the gas was seen, but the potential may hide one further in.", "rates": {"about": "By transition-state theory, at kT/h over the highest in free energy of the top and the two sides, with no tunnelling, diffusion or count of equivalent paths. Where two fragments meet, a constant is per site, and is to be multiplied by both coverages. The adsorbate's atoms vibrate harmonically on a rigid slab, with imaginary modes and those under 50 cm⁻¹ raised to that, which understates the entropy of what is loosely bound. They leave out the layer's own vibrations and the entropy of its arrangements. The products apart have no energy here, so no rise to them is counted.", "°C": [200, 300, 400], "forward": {"rev-vdW-DF2_zero_point_change_to_the_top_eV": -0.17, "rev-vdW-DF2_prefactor_over_the_top_at_300_°C_per_s": "3.3e+12", "log10_rate_constant_per_s": {"rev-vdW-DF2": [-3.4, -0.6, 1.4], "r²SCAN+rVV10": [-4.3, -1.3, 0.8], "optB88-vdW": [-4.1, -1.1, 0.9], "RPBE": [-4.6, -1.6, 0.6], "range": [1.2, 1.0, 0.8], "range_without_RPBE": [0.9, 0.7, 0.6]}}, "from_the_gas": {"about": "Of an ideal gas that is trapped at every collision, and then either leaves or takes this step, on 15 sites a nm². It assumes a free way to where the path begins, which may be a ready hole in the layer, so the real chance may be orders of magnitude lower.", "collisions_per_site_and_s_at_10_Pa": [4400.0, 4000.0, 3700.0], "log10_chance_per_collision_if_the_way_in_is_free": {"rev-vdW-DF2": [0.0, 0.0, 0.0], "r²SCAN+rVV10": [0.0, 0.0, 0.0], "optB88-vdW": [0.0, 0.0, 0.0], "RPBE": [-27.7, -24.5, -22.3], "range": [27.7, 24.5, 22.3], "range_without_RPBE": [0.0, 0.0, 0.0]}}}, "in_rev-vdW-DF2": {"apart": {"Ni(iPr-amd)2*": "Ni to 3 Si; N to 1 Si (×2)", "H*": "H to 1 Si"}, "along_the_path": {"before": {"eV_against_the_top_on_the_structures_mesh": -0.97, "parting_C2–H4_Å": 1.09, "bonded": "Ni to 3 Si; N to 1 Si (×2)"}, "top": {"eV_against_the_top_on_the_structures_mesh": 0.0, "parting_C2–H4_Å": 1.85, "bonded": "Ni to 3 Si; H to 1 Si; N to 1 Si (×2)"}, "after": {"eV_against_the_top_on_the_structures_mesh": -0.3, "parting_C2–H4_Å": 2.28, "bonded": "Ni to 1 Ni and 3 Si; H to 1 Si; N to 1 Si (×3)"}}, "at_the_top": {"bonds_to_the_slab_Å": {"Ni1–Si(s)": [2.24, 2.29, 2.36], "H4–Si(s)": [1.55], "N18–Si(s)": [1.79], "N34–Si(s)": [1.8]}, "own_bonds_Å": {"C2–C6": 1.39, "Ni1–N7": 2.2, "C6–N7": 1.36, "N7–C8": 1.49, "C8–C10": 1.52, "C8–C14": 1.55, "C6–N18": 1.41, "N18–C19": 1.48, "C19–C21": 1.53, "C19–C25": 1.53, "C29–C33": 1.51, "C33–N34": 1.39, "N34–C35": 1.5, "C35–C37": 1.54, "C35–C41": 1.53, "Ni1–N45": 2.09, "C33–N45": 1.31, "N45–C46": 1.5, "C46–C48": 1.53, "C46–C52": 1.53}, "bader_charge_e": -2.17, "bader_charges_e": {"Ni1": 0.05, "C2": -0.1, "C6": 0.8, "N7": -1.04, "C8": 0.33, "C10": 0.02, "C14": 0.01, "N18": -1.39, "C19": 0.34, "C21": 0.02, "C25": 0.01, "C29": 0.02, "C33": 0.99, "N34": -1.39, "C35": 0.31, "C37": 0.01, "C41": 0.02, "N45": -1.1, "C46": 0.32, "C48": 0.02, "C52": 0.01}, "work_function_eV": {"the_layer_alone": 4.91, "with_it": 3.82}, "wavenumbers_cm-1": "66i 44 55 58 63 70 83 94 111 117 118 120 132 138 145 147 160 161 173 180 190 199 203 210 224 230 240 241 258 261 271 273 286 308 320 323 346 357 389 394 404 409 416 436 438 465 482 500 530 561 565 579 614 659 694 707 745 765 770 812 815 838 860 883 898 898 901 911 918 925 926 931 940 944 976 983 1005 1015 1018 1084 1089 1098 1106 1110 1117 1121 1134 1146 1147 1153 1157 1251 1256 1270 1281 1293 1295 1319 1334 1336 1340 1341 1344 1351 1352 1354 1359 1363 1366 1370 1405 1415 1417 1419 1420 1424 1426 1429 1431 1434 1437 1440 1442 1447 1450 1451 1456 1459 1463 1469 1523 1607 2799 2863 2896 2920 2931 2933 2936 2937 2937 2948 2952 2958 2972 2980 2995 2996 2997 2999 3004 3007 3007 3013 3014 3018 3019 3022 3023 3036 3045 3047 3118 3160 3208", "to_the_nearest_spectators_Å": ["H47–H(l) 2.25", "H38–H(l) 2.31", "H28–H(l) 2.42"], "structure_Å": "Ni1 0.00 0.00 1.15; C2 3.75 -0.02 3.21; H3 4.03 -0.90 3.79; H4 4.48 -0.47 1.57; H5 4.44 0.81 3.24; C6 2.51 0.13 2.60; N7 1.54 -0.81 2.50; C8 1.89 -2.10 3.16; H9 2.89 -2.40 2.77; C10 0.94 -3.25 2.86; H11 1.35 -4.17 3.30; H12 0.84 -3.42 1.78; H13 -0.05 -3.09 3.29; C14 2.01 -1.99 4.71; H15 1.06 -2.27 5.19; H16 2.78 -2.69 5.07; H17 2.28 -0.98 5.04; N18 2.28 1.32 1.88; C19 2.34 2.61 2.62; H20 1.89 3.34 1.92; C21 1.46 2.55 3.87; H22 1.41 3.54 4.34; H23 0.45 2.22 3.61; H24 1.88 1.84 4.60; C25 3.74 3.14 2.96; H26 4.46 2.96 2.13; H27 4.15 2.68 3.87; H28 3.69 4.23 3.12; C29 -3.22 1.64 3.89; H30 -2.97 2.53 4.47; H31 -3.15 0.79 4.56; H32 -4.27 1.74 3.56; C33 -2.33 1.52 2.68; N34 -2.43 2.59 1.80; C35 -2.65 3.99 2.27; H36 -2.58 4.57 1.34; C37 -4.02 4.35 2.87; H38 -4.83 3.79 2.38; H39 -4.21 5.42 2.68; H40 -4.09 4.18 3.95; C41 -1.50 4.48 3.15; H42 -1.44 3.94 4.11; H43 -0.53 4.36 2.63; H44 -1.63 5.55 3.37; N45 -1.57 0.48 2.44; C46 -1.71 -0.75 3.27; H47 -1.08 -1.48 2.72; C48 -1.07 -0.61 4.66; H49 -0.06 -0.21 4.57; H50 -1.01 -1.60 5.13; H51 -1.65 0.04 5.33; C52 -3.10 -1.39 3.29; H53 -3.57 -1.31 2.30; H54 -3.00 -2.46 3.52; H55 -3.79 -0.96 4.03; Si(s) -1.40 0.20 -0.59; Si(s) 1.72 1.29 0.18; Si(s) 1.31 -1.34 -0.17; Si(s) 4.69 -0.71 0.05; Si(s) -2.40 2.38 0.01; H(l) -1.58 -3.22 1.40; H(l) -5.87 2.03 1.31; H(l) 3.06 5.83 1.42"}}, "notes": ["Ni(iPr-amd)2* is bound differently on the clean face (Ni to 2 Ni and 3 Si; N to 1 Si (×2)), so the two faces' values are of unlike states."], "run_times": ["a search for a fragment's layers with the learned potential PET-MAD (157 atoms): 5,716 s on 16 vCPUs (Intel Xeon).", "anneals by molecular dynamics, and relaxations with a learned potential, and not DFT (124 atoms): 100 s on one shared H100.", "relaxations with a learned potential, and not DFT (124 atoms): 1 s on one shared H100.", "rev-vdW-DF2 relaxation of a slab in our DFT code, 5 runs (124 atoms): 77 to 171 s each on 16 vCPUs (AMD EPYC, Intel Xeon).", "rev-vdW-DF2 single point on a slab in our DFT code, with a search for lower electronic states, 4 runs (124 to 179 atoms): 57 to 1,746 s each on 16 vCPUs (AMD EPYC, Intel Xeon).", "a search for a fragment's poses with the learned potential PET-MAD (175 atoms): 8,866 s on 16 vCPUs (Intel Xeon).", "a search for a step's saddles with the learned potential PET-MAD, 4 runs (175 to 179 atoms): 1,628 to 5,455 s each on 16 vCPUs (AMD EPYC, Intel Xeon).", "a search for a fragment's poses among spectators with the learned potential PET-MAD (179 atoms): 3,444 s on 16 vCPUs (AMD EPYC).", "rev-vdW-DF2 search for a saddle and its ends in our DFT code, with the learned potential PET-MAD choosing the steps, 4 runs (179 atoms): 1,132 to 3,273 s each on 16 vCPUs (AMD EPYC, Intel Xeon).", "r²SCAN+rVV10 single point on a slab in our DFT code, with a search for lower electronic states, 2 runs (124 to 179 atoms): 301 to 699 s each on 16 vCPUs (Intel Xeon).", "optB88-vdW single point on a slab in our DFT code, with a search for lower electronic states, 2 runs (124 to 179 atoms): 85 to 138 s each on 16 vCPUs (AMD EPYC).", "RPBE single point on a slab in our DFT code, with a search for lower electronic states, 2 runs (124 to 179 atoms): 105 to 168 s each on 16 vCPUs (Intel Xeon).", "rev-vdW-DF2 force constants of an adsorbate by finite differences in our DFT code, 10 runs (179 atoms): 1,018 to 5,243 s each on 16 vCPUs (AMD EPYC, Intel Xeon)."]}